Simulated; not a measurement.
{"title": "A matched pair for the selective deposition of Mo: Mo(NtBu)₂(NMe₂)₂, with no inhibitor, on oxidised Ru and on SiO₂", "precursor": "Mo(NtBu)₂(NMe₂)₂ [bis(tert-butylimido)bis(dimethylamido)molybdenum]", "co-reactant": "H₂ [hydrogen]", "series": ["Selective deposition: Mo(NtBu)₂(NMe₂)₂ [bis(tert-butylimido)bis(dimethylamido)molybdenum], with no inhibitor, on two surfaces. The first is each member in turn, and the second is amorphous SiO₂ with 4.1 OH per nm²", "Selective deposition: each precursor, with no inhibitor, on two surfaces. The first is a disordered RuO₂ layer on Ru(0001), with 3.8 OH per nm² (a model of ruthenium's native oxide), and the second is amorphous SiO₂ with 4.1 OH per nm²"], "method": "Plane-wave PAW DFT, on periodic slabs. Learned potentials quenched any glass and proposed the poses and paths, and r²SCAN+rVV10 refined the lowest, so it gives the structures, bond lengths and charges. The other functionals' energies are single points on those structures, with hybrids only where the slab has a gap. A lower pose or path may exist, and only a few sorts of first reaction were searched.", "known_errors": "Such calculations failed our test of whether they predict a measured selectivity. A kinetic rule, which we fixed beforehand, turned their energies into a call of growth on one surface, on the other, or with no selectivity. It was right for 22 of 50 published cases (44%), where always saying “no selectivity” is right for 25. Of the 25 selective cases it got 6 and had 3 backwards, and it called 9 of the other 25 selective. Where all the functionals agreed it was right for 19 of 38. On 24 further cases it got 11, as does that same guess. This tests the slabs, the energies and that rule together, and says nothing of any one energy's accuracy. The simpler comparisons of rates that are given here weren't tested themselves, and neither they nor the methods' agreement should be read as a forecast of whether or where a film grows. Each surface is one small, ideal patch, which is taken to stay as it is. A rate is that of the most reactive site that was found, however scarce, so a face with few such sites can seem as reactive as one with many. Steps, grain boundaries, dirt, later reactions, the precursor's decomposition in the gas and the growth of nuclei are left out, so a ratio of first steps' rates isn't a film's selectivity. This method's transition states missed our check against measurements: r²SCAN+rVV10 put 18 of 19, mostly of small molecules on silicon and metals, lower against the gas than experiments do, and was off by 0.38 eV on average (76% of their mean size, or 3.7 decades in a rate at 250 °C), and rev-vdW-DF2 by 0.30 eV (59%). A second check judged r²SCAN+rVV10's mean errors by pass marks that we fixed beforehand. Its measurements are mostly of small molecules, and its desorptions mostly of weakly bound ones, near 200 K. The 55 free-energy barriers to desorption from metals were 22% off, mostly too high, which passes, but is no better than guessing one value for all (rev-vdW-DF2 was 30% off, mostly too low, and misses). Without Au and Ag r²SCAN+rVV10's error is 32%, which would miss. The 31 on bare oxides and graphite were 18% off, which passes (rev-vdW-DF2 was 29% off, and misses). The 20 prefactors of desorption were 1.5 decades off, mostly too high, which only just passes, but is no better than guessing one value for all. The 16 free-energy barriers to a first reaction on metals were 26% off, mostly too low, which misses (rev-vdW-DF2 was 26% off, mostly too low, and misses). The 14 free-energy barriers to a layer's decomposition on metals were 51% off, mostly too high, which misses, and is no better than guessing one value for all (rev-vdW-DF2 was 50% off, and misses). The worst was four times too high, in a perfect layer that left its fragments no free site, and 3 more layers gave no value. The 10 chances that a precursor reacts at a collision were 4.2 decades off, too high in 8, which misses, and is no better than guessing one value for all (rev-vdW-DF2 was 4.0 decades off, too high in 8, and misses). About half of those references are our estimates from the dose that saturates a face, whereas the calculation is for its best site. The 12 chances that H₂ or CH₄ reacts at a collision with a metal were 1.6 decades off, too high in 12, which passes (rev-vdW-DF2 was 1.0 decades off, too high in 10, and passes). The 43 full layers' densities were 27% off, which misses. On metals the outcome was right for 42 of 43 molecules that react on heating, and 18 of 27 that leave whole, which misses. Another 5 of its slowest cases hadn't ended. No rate was checked for a precursor of Mo, Ru or Hf, on a native oxide, or for any precursor on a layer. The SiO₂ slab isn't in its lowest form. The values here count from the slab as it was prepared, unless they say otherwise.", "definitions": "Energies are electronic ones, in eV, with no zero-point term. A binding energy, a top and a reaction energy count from the surface and the molecule apart, and are negative where they lie lower. A reaction's top is its highest saddle, or what stands in for one, and its products may lie higher still. Its barrier is that top above the whole molecule's bound state, as it's given. No barrier was searched between that state and the gas or a path's start, so the desorption barrier is taken as the binding's size. A reaction's values are those of the site where its path was followed, and its product may lie lower at another. A table of the fastest reaction's rates takes each method's own fastest at each temperature. A star marks what is bound to the surface, and ·H a molecule or ligand that has taken up a hydrogen.", "rates": {"about": "Rates are by transition-state theory, from each named method's energies on r²SCAN+rVV10's structures, with a value for each temperature. The spread is the range of the methods' logarithms. rev-vdW-DF2 and optB88-vdW are close kin, so their agreement shows little. Gases are ideal, with their translation, rigid rotation, symmetry number and spin. Calculated vibrations are r²SCAN+rVV10's harmonic ones, of the whole molecule and of the surface's light atoms that it engages. A small imaginary one counts as real, and any under 50 cm⁻¹ is raised to that. Estimated vibrations come from a rule of ours, which turns a gas's rigid motions into soft vibrations and is fitted to calculated ones, so their prefactors are only typical ones. On 919 calculated states, most of them outside that fit, it misses the free energy's thermal part by 12% on average (about 13-fold in a rate at 280 °C), and by far more with bulky ligands, so it's shifted to match a like calculated state where there is one. Where H₂ meets a precursor's fragment, the estimate for a top or an added product is instead the median of the like calculated ones, which misses those by 7% on average. Every site is taken to cover 0.2 nm², to match the calculated one, to ignore its neighbours and to trap each molecule that strikes it while it's empty. Desorption follows from that by detailed balance. “At once” marks a constant over kT/h, about 10¹³ s⁻¹, where this theory fails and no spread is given. A reaction's rate is how fast an unreacted site is converted for good, if that were its only reaction. A product can fall back until its by-product leaves, or until a further step uses it up, which is assumed to take a second. Only the time that a site spends unreacted is counted, so a rate can exceed that step's. A reaction with no barrier, whose product lies below the bound molecule, is taken straight from the gas, with no wait as that molecule, so its rate is an upper limit. The rate includes the wait for a molecule, so it can't exceed the collisions, and methods that all reach that limit may still differ on the barrier. Tunnelling, other conformers and a weakly bound molecule's free gliding are left out, so the spread isn't the whole error. These are single steps on an ideal face, and not rates of growth.", "celsius": [150, 250, 350], "pressures_Pa": {"precursor": 10, "co-reactant": 100}}, "surfaces": {"oxidised Ru": {"is": "a disordered RuO₂ layer on Ru(0001), with 3.8 OH per nm² (a model of ruthenium's native oxide)", "note": "This is one patch of 1.6 nm², whose sites differ from each other and from other patches', and it has many forms of much the same energy. Its thickness and oxygen content were set, and not calculated. In r²SCAN+rVV10 some of its Ru have weak moments, which weren't checked against a measurement.", "work_function_eV": {"r²SCAN+rVV10": 5.54}}, "SiO₂": {"is": "amorphous SiO₂ with 4.1 OH per nm²", "note": "This is one patch of 1.5 nm² of one glass, whose sites differ from each other and from other patches'. It has strained small rings, and hollows about 5 Å deep.", "slab's_band_edges_from_the_vacuum_eV": {"r²SCAN+rVV10": {"highest_filled": -8.15, "lowest_empty": -1.93}, "HSE06-D3(BJ)": {"highest_filled": -9.09, "lowest_empty": -1.75}}}}, "precursor_on_the_clean_surfaces": {"oxidised Ru": {"cell": "1.57 nm², 132 atoms before the gas, 1×1 k-points and 540 eV", "whole_molecule": {"held_by": "1 bond between its Mo and the face's O, 2 bonds between its N and the face's Ru and 1 hydrogen bond between its N and the face's H", "shortest_distances_Å": {"its Mo to the face's O": 2.05, "its N to the face's Ru": 2.07, "its N to the face's H": 1.62}, "its_most_stretched_bond": "Mo–N, by 10%", "bader_charge_of_the_bound_molecule_e": 0.5, "binding_energy_eV": {"r²SCAN+rVV10": -3.5, "rev-vdW-DF2": -2.71, "optB88-vdW": -3.12, "spread": "0.79 eV (23%)"}, "vibrations": "calculated", "desorption": {"log10_prefactor_per_second_at_250_C": 23.8, "log10_rate_constant_per_second": {"r²SCAN+rVV10": [-16.5, -8.8, -3.6], "rev-vdW-DF2": [-7.1, -1.2, 2.8], "optB88-vdW": [-12.0, -5.1, -0.5], "spread": [9.4, 7.6, 6.4]}}}, "fastest_reaction_by_r²SCAN+rVV10_at_250_C": {"equation": "O–H* + Mo(NtBu)₂(NMe₂)₂ → O–Mo(NtBu)₂(NMe₂)* + HNMe₂", "doubts": ["Its top is the highest structure on the lowest way through all that DFT's search calculated, and may be no true saddle.", "Some of these results are doubtful; see the notes after them."], "sort": "exchange of its NMe₂ with the face's O–H", "lengths_at_its_top_Å": {"O–H, parting": 1.11, "H–N, forming": 1.41, "Mo–O, forming": 2.05}, "barrier_eV": {"rev-vdW-DF2": 0.56, "optB88-vdW": 0.58}, "top_eV": {"rev-vdW-DF2": -2.15, "optB88-vdW": -2.54}, "reaction_energy_with_the_by_product_in_the_gas_eV": {"rev-vdW-DF2": -1.88, "optB88-vdW": -2.19}, "vibrations": "calculated", "log10_prefactor_per_second_at_250_C": 12.2, "notes_on_the_results": {"doubts": ["An approximate top stands in for its transition state, so its rate is rough."]}}, "log10_rate_of_the_fastest_reaction_per_site_per_second": {"r²SCAN+rVV10": [4.1, 4.1, 4.1], "rev-vdW-DF2": [4.1, 4.1, 4.1], "optB88-vdW": [4.1, 4.1, 4.1], "spread": [0.0, 0.0, 0.0]}, "other_reactions": [{"equation": "Mo(NtBu)₂(NMe₂)₂ → C₁₂H₂₉MoN₄* + H*, by C–H scission", "doubts": ["Some of these results are doubtful; see the notes after them."], "r²SCAN+rVV10": {"top_eV": -2.42, "reaction_energy_eV": -3.04}, "notes_on_the_results": {"doubts": ["At 250 °C its product mostly falls back.", "Its reaction energy is that of a lower form of the product, to which no way was calculated."]}}, {"equation": "O–H* + Mo(NtBu)₂(NMe₂)₂ → O–Mo(NtBu)(NHtBu)(NMe₂)₂*", "r²SCAN+rVV10": {"top_eV": -2.33, "reaction_energy_eV": -2.77}, "notes_on_the_results": {"doubts": ["At 250 °C its product mostly falls back."]}}, {"equation": "Mo(NtBu)₂(NMe₂)₂ → Mo(NtBu)₂(NMe₂)* + NMe₂*", "doubts": ["Some of these results are doubtful; see the notes after them."], "r²SCAN+rVV10": {"reaction_energy_eV": -3.14}, "notes_on_the_results": {"doubts": ["Its reaction energy is that of a lower form of the product, to which no way was calculated."]}}], "notes_on_the_results": {"doubts": ["In r²SCAN+rVV10 the sizes of the face's moments grow by 3 μB in all under the bound molecule, and the binding includes that change."]}}, "SiO₂": {"cell": "1.45 nm², 101 atoms before the gas, 1×1 k-points and 540 eV", "whole_molecule": {"held_by": "2 hydrogen bonds between its N and the face's H", "shortest_distances_Å": {"its N to the face's H": 1.77}, "bader_charge_of_the_bound_molecule_e": 0.15, "binding_energy_eV": {"r²SCAN+rVV10": -1.36, "rev-vdW-DF2": -1.24, "optB88-vdW": -1.6, "HSE06-D3(BJ)": -1.43, "ωB97M-V": -1.3, "spread": "0.36 eV (26%)"}, "vibrations": "calculated", "desorption": {"log10_prefactor_per_second_at_250_C": 21.2, "log10_rate_constant_per_second": {"r²SCAN+rVV10": [6.0, 8.9, 10.9], "rev-vdW-DF2": [7.5, 10.1, 11.9], "optB88-vdW": [3.1, 6.6, 8.9], "HSE06-D3(BJ)": [5.2, 8.3, 10.3], "ωB97M-V": [6.7, 9.5, 11.4], "spread": [4.4, 3.5, 3.0]}}}, "fastest_reaction_by_r²SCAN+rVV10_at_250_C": {"equation": "O–H* + Mo(NtBu)₂(NMe₂)₂ → O–Mo(NtBu)₂(NMe₂)* + HNMe₂", "doubts": ["Some of these results are doubtful; see the notes after them."], "sort": "exchange of its NMe₂ with the face's O–H", "reaction_energy_with_the_by_product_in_the_gas_eV": {"r²SCAN+rVV10": -1.48, "rev-vdW-DF2": -1.34, "optB88-vdW": -1.65, "HSE06-D3(BJ)": -1.62, "ωB97M-V": -1.53, "spread": "0.31 eV (21%)"}, "vibrations": "calculated", "notes_on_the_results": {"doubts": ["No barrier was found on the path to its product, so its rate is an upper limit."]}}, "log10_rate_of_the_fastest_reaction_per_site_per_second": {"r²SCAN+rVV10": [4.2, 4.1, 4.1], "rev-vdW-DF2": [4.2, 4.1, 4.1], "optB88-vdW": [4.2, 4.1, 4.1], "HSE06-D3(BJ)": [4.2, 4.1, 4.1], "ωB97M-V": [4.2, 4.1, 4.1], "spread": [0.0, 0.0, 0.0]}, "other_reactions": [{"equation": "O–H* + Mo(NtBu)₂(NMe₂)₂ → O–Mo(NtBu)(NHtBu)(NMe₂)₂*", "doubts": ["Some of these results are doubtful; see the notes after them."], "r²SCAN+rVV10": {"top_eV": -1.3, "reaction_energy_eV": -1.75}, "notes_on_the_results": {"doubts": ["At 250 °C its product mostly falls back.", "Another proposed path, which might be lower, came to nothing in DFT."]}}]}}, "co_reactant_on_the_clean_surface": {"oxidised Ru": {"cell": "1.57 nm², 132 atoms before the gas, 1×1 k-points and 540 eV", "whole_molecule": {"held_by": "no bond or hydrogen bond, going by distances", "shortest_distances_Å": {"its H to the face's Ru": 1.98}, "its_most_stretched_bond": "H–H, by 6%", "bader_charge_of_the_bound_molecule_e": 0.08, "binding_energy_eV": {"r²SCAN+rVV10": -0.27, "rev-vdW-DF2": -0.15, "optB88-vdW": -0.15, "spread": "0.12 eV (44%)"}, "vibrations": "calculated", "desorption": {"log10_rate_constant_per_second": {"r²SCAN+rVV10": ["at once", "at once", "at once"], "rev-vdW-DF2": ["at once", "at once", "at once"], "optB88-vdW": ["at once", "at once", "at once"]}}}, "fastest_reaction_by_r²SCAN+rVV10_at_250_C": {"equation": "OH* + H₂ → H* + H₂O", "sort": "condensation of its H–H with the face's O–H group", "lengths_at_its_top_Å": {"H–H, parting": 0.86, "H–O, forming": 1.56, "Ru–H, forming": 1.87}, "barrier_eV": {"r²SCAN+rVV10": 0.54, "rev-vdW-DF2": 0.55}, "top_eV": {"r²SCAN+rVV10": 0.27, "rev-vdW-DF2": 0.4, "optB88-vdW": 0.46, "spread": "0.19 eV (70%)"}, "reaction_energy_with_the_by_product_in_the_gas_eV": {"r²SCAN+rVV10": 0.39, "rev-vdW-DF2": 0.43, "optB88-vdW": 0.5, "spread": "0.11 eV (28%)"}, "desorption_barrier_of_the_by_product_eV": {"r²SCAN+rVV10": 1.27, "rev-vdW-DF2": 1.13, "optB88-vdW": 1.16, "spread": "0.14 eV (11%)"}, "vibrations": "calculated", "log10_prefactor_per_second_at_250_C": 12.2}, "log10_rate_of_the_fastest_reaction_per_site_per_second": {"r²SCAN+rVV10": [-0.8, 0.0, 0.5], "rev-vdW-DF2": [-2.4, -1.3, -0.6], "optB88-vdW": [-3.0, -1.8, -1.0], "spread": [2.2, 1.8, 1.5]}, "other_reactions": [{"equation": "H₂ → H* + H*", "r²SCAN+rVV10": {"top_eV": -0.2, "reaction_energy_eV": -0.72}, "notes_on_the_results": {"doubts": ["At 250 °C its product mostly falls back."]}}]}}, "co_reactant_on_what_the_precursor_leaves_at_250_C": {"oxidised Ru": {"the_fragment": "It's the product of O–H* + Mo(NtBu)₂(NMe₂)₂ → O–Mo(NtBu)₂(NMe₂)* + HNMe₂. The fragment is taken as given. By r²SCAN+rVV10 at 250 °C and 10 Pa it forms at 10^4.1 s⁻¹ for each site. That first reaction has doubts of its own. An atom that is called the face's may be the fragment's.", "cell": "1.57 nm², 169 atoms before the gas, 1×1 k-points and 540 eV", "whole_molecule": {"held_by": "no bond or hydrogen bond, going by distances", "shortest_distances_Å": {"its H to the face's Mo": 3.57}, "bader_charge_of_the_bound_molecule_e": 0.0, "binding_energy_eV": {"r²SCAN+rVV10": -0.05, "rev-vdW-DF2": -0.04, "optB88-vdW": -0.06, "spread": "0.02 eV"}, "vibrations": "calculated", "desorption": {"log10_rate_constant_per_second": {"r²SCAN+rVV10": ["at once", "at once", 13.0], "rev-vdW-DF2": ["at once", "at once", 13.1], "optB88-vdW": ["at once", 13.0, 12.9], "spread": [null, null, 0.2]}}}, "fastest_reaction_by_r²SCAN+rVV10_at_250_C": {"equation": "Mo(NtBu)₂(NMe₂)* + H₂ → MoH(NtBu)₂* + HNMe₂", "sort": "transfer of its hydrogen to the fragment's NMe₂", "lengths_at_its_top_Å": {"H–H, parting": 0.95, "H–N, forming": 1.46, "Mo–H, forming": 1.92}, "barrier_eV": {"r²SCAN+rVV10": 1.36, "rev-vdW-DF2": 1.35, "optB88-vdW": 1.39, "spread": "0.04 eV (3%)"}, "top_eV": {"r²SCAN+rVV10": 1.31, "rev-vdW-DF2": 1.31, "optB88-vdW": 1.32, "spread": "0.01 eV (1%)"}, "reaction_energy_with_the_by_product_in_the_gas_eV": {"r²SCAN+rVV10": 1.67, "rev-vdW-DF2": 1.57, "optB88-vdW": 1.67, "spread": "0.10 eV (6%)"}, "desorption_barrier_of_the_by_product_eV": {"r²SCAN+rVV10": 1.37, "rev-vdW-DF2": 1.19, "optB88-vdW": 1.34, "spread": "0.18 eV (13%)"}, "vibrations": "calculated", "log10_prefactor_per_second_at_250_C": 10.4}, "log10_rate_of_the_fastest_reaction_per_site_per_second": {"r²SCAN+rVV10": [-12.5, -9.4, -7.3], "rev-vdW-DF2": [-12.5, -9.4, -7.3], "optB88-vdW": [-12.7, -9.5, -7.4], "spread": [0.2, 0.1, 0.1]}, "other_reactions": [{"equation": "Mo(NtBu)₂(NMe₂)* + H₂ → MoH(NtBu)(NHtBu)(NMe₂)*", "r²SCAN+rVV10": {"top_eV": 1.23, "reaction_energy_eV": 0.1}, "notes_on_the_results": {"doubts": ["At 250 °C its product mostly falls back."]}}]}, "SiO₂": {"the_fragment": "It's the product of O–H* + Mo(NtBu)₂(NMe₂)₂ → O–Mo(NtBu)₂(NMe₂)* + HNMe₂. The fragment is taken as given. By r²SCAN+rVV10 at 250 °C and 10 Pa it forms at 10^4.1 s⁻¹ for each site. An atom that is called the face's may be the fragment's.", "cell": "1.45 nm², 138 atoms before the gas, 1×1 k-points and 540 eV", "whole_molecule": {"held_by": "no bond or hydrogen bond, going by distances", "shortest_distances_Å": {"its H to the face's Si": 3.31}, "bader_charge_of_the_bound_molecule_e": 0.0, "binding_energy_eV": {"r²SCAN+rVV10": -0.06, "rev-vdW-DF2": -0.07, "optB88-vdW": -0.1, "HSE06-D3(BJ)": -0.09, "ωB97M-V": -0.08, "spread": "0.04 eV"}, "vibrations": "calculated", "desorption": {"log10_prefactor_per_second_at_250_C": 12.5, "log10_rate_constant_per_second": {"r²SCAN+rVV10": [12.9, 12.8, 12.8], "rev-vdW-DF2": [12.8, 12.7, 12.7], "optB88-vdW": [12.4, 12.4, 12.4], "HSE06-D3(BJ)": [12.5, 12.5, 12.5], "ωB97M-V": [12.6, 12.6, 12.6], "spread": [0.5, 0.4, 0.4]}}}, "fastest_reaction_by_r²SCAN+rVV10_at_250_C": {"equation": "Mo(NtBu)₂(NMe₂)* + H₂ → MoH(NtBu)₂* + HNMe₂", "sort": "transfer of its hydrogen to the fragment's NMe₂", "lengths_at_its_top_Å": {"H–H, parting": 0.97, "H–N, forming": 1.46, "Mo–H, forming": 1.89}, "barrier_eV": {"r²SCAN+rVV10": 1.22, "rev-vdW-DF2": 1.27, "optB88-vdW": 1.3, "HSE06-D3(BJ)": 1.25, "ωB97M-V": 1.34, "spread": "0.12 eV (10%)"}, "top_eV": {"r²SCAN+rVV10": 1.17, "rev-vdW-DF2": 1.2, "optB88-vdW": 1.2, "HSE06-D3(BJ)": 1.16, "ωB97M-V": 1.26, "spread": "0.10 eV (9%)"}, "reaction_energy_with_the_by_product_in_the_gas_eV": {"r²SCAN+rVV10": 0.88, "rev-vdW-DF2": 0.88, "optB88-vdW": 0.93, "HSE06-D3(BJ)": 0.7, "ωB97M-V": 0.62, "spread": "0.31 eV (35%)"}, "desorption_barrier_of_the_by_product_eV": {"r²SCAN+rVV10": 1.06, "rev-vdW-DF2": 0.93, "optB88-vdW": 1.07, "HSE06-D3(BJ)": 0.96, "ωB97M-V": 1.06, "spread": "0.14 eV (13%)"}, "vibrations": "calculated", "log10_prefactor_per_second_at_250_C": 10.2}, "log10_rate_of_the_fastest_reaction_per_site_per_second": {"r²SCAN+rVV10": [-10.7, -8.0, -6.1], "rev-vdW-DF2": [-11.1, -8.3, -6.4], "optB88-vdW": [-11.1, -8.3, -6.4], "HSE06-D3(BJ)": [-10.7, -7.9, -6.0], "ωB97M-V": [-11.9, -8.9, -6.9], "spread": [1.2, 1.0, 0.9]}, "other_reactions": [{"equation": "Mo(NtBu)₂(NMe₂)* + H₂ → MoH(NtBu)(NHtBu)(NMe₂)*", "doubts": ["Some of these results are doubtful; see the notes after them."], "r²SCAN+rVV10": {"top_eV": 1.37, "reaction_energy_eV": 0.03}, "notes_on_the_results": {"doubts": ["At 250 °C its product mostly falls back.", "Its reaction energy is that of a lower form of the product, to which no way was calculated."]}}]}}, "comparison": {"about": "These are calculated steps on ideal slabs, and no forecast of whether or where a film grows, even where the methods agree. A rule that we built on such steps called 22 of 50 published cases of selective deposition rightly (44%), where always saying “no selectivity” gets 25. What follows comes from the same states as the rates above. The precursor's uptake is how often an empty site gains it for at least a second. Where the bound molecule stays that long, every collision is assumed to count, less any that a calculated saddle before that state turns back. Otherwise it's the collisions times the chance of its likeliest reaction that leaves its central atom there. It has a range where a product can fall back or carry that atom off, or where the whole molecule, if it ignored its neighbours, would fill most sites but leaves within a second, as the further step that uses that state up takes a second or no time. Where r²SCAN+rVV10 has a by-product leave within that second, its calculated exit is the further step, and gives no range.", "log10_of_the_precursor's_uptake_on_oxidised Ru_over_that_on_SiO₂": {"r²SCAN+rVV10": [0.0, 0.0, 0.0], "rev-vdW-DF2": [0.0, 0.0, 0.0], "optB88-vdW": [0.0, 0.0, 0.0], "spread": [0.0, 0.0, 0.0]}, "at_250_C": "By r²SCAN+rVV10, on oxidised Ru the precursor binds by 3.5 eV and stays, and is assumed to be taken up at every collision, which is an upper limit, as any barrier on its way in is left out. On SiO₂ the precursor is taken up by reacting (O–H* + Mo(NtBu)₂(NMe₂)₂ → O–Mo(NtBu)₂(NMe₂)* + HNMe₂), at about 10^4 s⁻¹. On SiO₂ DFT didn't search for a barrier on the way to that path's start, so the rate may be too high. Its calculated uptake is within tenfold on the two by all 3 methods. It's over 1 s⁻¹ on both by all 3 methods."}, "run_times": {"about": "Measured hours of all the calculations that this pair draws on, most of which other records share. A card is a GPU.", "programs": ["dft", "dft", "PET-MAD-S 1.6.0", "PET-OMat-S 1.0.0", "dft-python", "simple-dftd3 1.7"], "r²SCAN+rVV10": {"core_hours": 4261.36, "card_hours": 0.86}, "rev-vdW-DF2": {"core_hours": 195.38}, "optB88-vdW": {"core_hours": 224.36}, "HSE06-D3(BJ)": {"core_hours": 2.9, "card_hours": 0.08}, "ωB97M-V": {"core_hours": 14.73, "card_hours": 0.17}, "searches, and other runs": {"core_hours": 1754.06, "card_hours": 0.14}}}